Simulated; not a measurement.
{"formula": "CsAuPuSe3", "space_group": "Cmcm", "property": "relaxed structure and formation energy", "method": {"name": "r²SCAN+rVV10", "program": "dft", "known_error": "On compounds of Pa to Cm in our tests, with or without rVV10, it missed over 50 measured formation enthalpies by 0.07 to 0.08 eV per atom and 147 volumes by 2.2% on average."}, "notes": ["A learned potential took the relaxation's first steps, and DFT finished it. No distortion of lower symmetry was looked for, except any that an order of spins or orbitals brings, so the crystal may be unstable against one.", "The values with spin–orbit coupling rest on a further run, with no atom moved and the spins started along c. All the others leave it out. With Pa to Cm we haven't tested the coupling's effect on the formation energy against measurement, and it can differ much between functionals and between programs.", "The hull is built from a list of measured and predicted phases of these elements, in the same method. Most of those were relaxed by a learned potential and then loosely by DFT, which in a few left the potential's cell as it was.", "In our tests the cohesive energies of 22 transition metals missed by 0.4 eV per atom on average, and a compound carries its elements' errors in proportion.", "In our tests the cohesive energies of Th to Cm missed by up to 1 eV per atom.", "The density takes Pu's mass number as 244.", "A label such as Se1 counts that element's sites, in the structure's order.", "The formation energy is relative to bcc Cs, fcc Au, distorted δ-Pu (not its usual form, antiferromagnetic in r²SCAN+rVV10, unlike the real metal) and trigonal Se.", "Our list of phases has no other structure of this formula, so none was compared.", "A partly filled 5f shell has several states in r²SCAN, and a calculation can end in one that is up to 0.1 eV per atom above the lowest, with another gap and another ranking of the magnetic orders.", "The moments on plutonium are the spins alone, without the orbital moment, which opposes the spin and is usually as large or larger. The real moments on plutonium, and their order, may be quite different, or they may vanish. With five 5f electrons plutonium's real moment is about 1 μB at most, and with six it is zero, so a larger spin here doesn't mean a larger real moment.", "Plutonium has no stable isotope, so this crystal is radioactive.", "r²SCAN+rVV10 can choose the wrong magnetic order, or give one to a crystal that really has none."], "caution": "Some of these results are doubtful; see the notes after them.", "structure": {"cell": {"a": 4.221, "b": 15.637, "c": 10.742}, "sites": [["Cs", "4c", 0, 0.2536, 0.25], ["Au", "4c", 0, 0.546, 0.25], ["Pu", "4a", 0, 0, 0], ["Se", "4c", 0, 0.9403, 0.25], ["Se", "8f", 0, 0.3796, 0.5395]], "relaxed_in": "r²SCAN+rVV10", "before_relaxation": {"source": "a calculated one from the Alexandria database", "space_group": "Cmcm", "cell": {"a": 4.256, "b": 16.149, "c": 10.763}, "sites": [["Cs", "4c", 0, 0.2531, 0.25], ["Au", "4c", 0, 0.5439, 0.25], ["Pu", "4a", 0, 0, 0], ["Se", "4c", 0, 0.9408, 0.25], ["Se", "8f", 0, 0.3829, 0.5384]]}}, "values": {"formation_energy_eV_per_atom": -1.296, "energy_above_hull_meV_per_atom": 0, "cohesive_energy_eV_per_atom": 4.03, "band_gap_eV": 0.18, "gap_is_direct": false, "least_direct_gap_eV": 0.43, "density_g_per_cm3": 7.6, "volume_Å3_per_atom": 29.54, "magnetic_order": "antiferromagnetic", "kind_of_order_is_decided_in_this_method": false, "net_moment_μB_per_formula_unit": 0.0, "formation_energy_with_spin_orbit_eV_per_atom": -1.299, "band_gap_with_spin_orbit_eV": 0.15, "dimensions_of_bonding": 3, "is_polar": false, "nearest_neighbours_Å": {"Au–Se": 2.54, "Pu–Se": 2.84, "Cs–Se": 3.6}, "neighbours": {"Cs": "8 Se (2 at 3.60, 2 at 3.68 and 4 at 3.73 Å)", "Au": "4 Se (2 at 2.54 and 2 at 2.68 Å) [AuSe₄ tetrahedron, angles 104 to 126°]", "Pu": "6 Se (2 at 2.84 and 4 at 2.86 Å) [PuSe₆ octahedron, angles 85 to 95°]", "Se1": "2 Au at 2.68 Å, 2 Pu at 2.84 Å and 2 Cs at 3.60 Å", "Se2": "1 Au at 2.54 Å, 2 Pu at 2.86 Å and 3 Cs (1 at 3.68 and 2 at 3.73 Å)"}, "shortest_distances_of_other_pairs_Å": {"Au–Pu": 3.49, "Cs–Au": 3.87}, "lowest_mixture_of_other_formulas": [{"formula": "CsPu2Se6", "space_group": "Immm", "share_of_atoms": 0.375, "formation_energy_eV_per_atom": -1.423, "structure_is_by_analogy": true}, {"formula": "CsPuSe2", "space_group": "P6_3/mmc", "share_of_atoms": 0.333, "formation_energy_eV_per_atom": -1.832, "structure_is_from": "Alexandria"}, {"formula": "CsAu3Se2", "space_group": "P-3m1", "share_of_atoms": 0.25, "formation_energy_eV_per_atom": -0.477, "structure_is_from": "the Materials Project"}, {"formula": "Au", "share_of_atoms": 0.042}], "energy_above_that_mixture_meV_per_atom": -32}, "notes_on_the_results": {"notes": ["Through its 4 Se, Au shares edges with 4 Pu, and corners with 2 Au (Au–Se–Au 104°). Through its 6 Se, Pu shares edges with 4 Au and 2 Pu, and corners with 2 Pu (Pu–Se–Pu 142°). That count leaves out Cs.", "The relaxed crystal is itself among the listed phases, one built by analogy with a form of CsAuUSe₃.", "The magnetic order is undecided, since the lowest states are too close to rank with confidence.", "Its gap is called direct or indirect in the zone of the magnetic cell, which is twice as large as the crystal's primitive cell and folds its bands. r²SCAN puts the filled 5f levels of plutonium too high and the empty ones too low, so the real gap may be much wider than r²SCAN's.", "Spin–orbit coupling changes the gap by at most a third, and on average narrows the direct gaps by under a third of the least one, so the bands are taken not to be inverted by it. Its band edges weren't searched for again with spin–orbit coupling, so its gap with that may be too wide.", "A run with spin–orbit coupling can settle in several states, so it was started both afresh and from the saved density of a run without the coupling. The start from the density gives the values with the coupling, since it ended 12 meV per Pu atom below the fresh start, which had a gap of 0.25 eV. The run without the coupling on the same k-mesh was started from the saved density too, since a fresh one doesn't reliably find the ground state. These starts can't rule out a still lower state. Each run that read the density was on the DFT code, and its time includes a repeat of the run that saved it."]}, "run_times": {"relaxation_and_ground_state": ["The learned potential PET-OMat, first guess at the structure, which DFT may not use (12 atoms): 10 s on 4 vCPUs (AMD EPYC).", "r²SCAN+rVV10 single point, 2 runs (12 atoms): 73 s (81 k-points, light settings) and 3.8 min (48 k-points, spin-polarised) on 4 vCPUs (Intel Xeon).", "r²SCAN+rVV10 single point, 33 runs (spin-polarised): from 47 s (12 atoms, 81 k-points, light settings) to 40 min (24 atoms, 60 k-points) on 16 vCPUs, summing to 2.7 h.", "r²SCAN+rVV10 single point (24 atoms, 144 k-points, spin-polarised): 48 min on 32 vCPUs (Intel Xeon).", "r²SCAN+rVV10 relaxation, with its SCF unconverged (12 atoms, 81 k-points, spin-polarised): 1.9 min on 16 vCPUs (AMD EPYC).", "r²SCAN+rVV10 relaxation, 5 runs (spin-polarised): from 2.1 min (12 atoms, 120 k-points, 6 steps) to 51 min (24 atoms, 36 k-points, 7 steps) on 16 vCPUs, summing to 88 min.", "r²SCAN+rVV10 single point with band energies, 6 runs (24 atoms, spin-polarised): from 2.5 min to 27 min (both of those: 20 k-points, bands at 12 k-points) on 16 vCPUs (Intel Xeon), summing to 84 min.", "r²SCAN+rVV10+SOC single point with band energies, 2 runs (24 atoms, 20 k-points, bands at 12 k-points): 25 to 33 min each on 16 vCPUs (Intel Xeon).", "Together these used 131 vCPU-hours."]}}